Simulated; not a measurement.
{"formula": "CaPtBi", "space_group": "P6_3mc", "property": "electric field gradients and quadrupole couplings", "method": {"name": "r²SCAN", "program": "dft", "known_error": "These runs use's own PAW data, which differ from the ground state's."}, "notes": ["Spin–orbit coupling is left out, which can move the gradients at and beside Pt and Bi. In our tests it moved some heavy elements' by next to nothing, and Bi's in Bi₂Se₃ by over half.", "We haven't compared a gradient at Pt with measurement, so the known error doesn't cover it."], "caution": "Some of these results are doubtful; see the notes after them.", "values": {"sites": {"Ca": {"Vzz_1e21_V_per_m2": 1.44, "asymmetry": 0.0, "isotope": "43Ca", "quadrupole_coupling_size_MHz": 1.42, "highest_NQR_line_MHz": 0.304}, "Pt": {"Vzz_1e21_V_per_m2": 8.36, "asymmetry": 0.0}, "Bi": {"Vzz_1e21_V_per_m2": 26.4, "asymmetry": 0.0, "Vzz_axis": "along c (towards a neighbouring Pt)", "isotope": "209Bi", "quadrupole_coupling_size_MHz": 269, "highest_NQR_line_MHz": 44.9}}}, "structure": {"cell": {"a": 4.73, "c": 7.429}, "sites": [["Ca", "2a", 0, 0, 0], ["Pt", "2b", "1/3", "2/3", 0.1822], ["Bi", "2b", "1/3", "2/3", 0.7757]], "relaxed_in": "r²SCAN", "starting_structure": "a calculated one from the Alexandria database"}, "ground_state": {"method": "r²SCAN", "program": "dft", "energy_above_hull_meV_per_atom": 58, "magnetic_order": "none"}, "notes_on_the_results": {"notes": ["The gradients are for atoms at rest. Vzz is the tensor's principal value of largest size. A coupling is the size of eQVzz/h, for the isotope's tabulated quadrupole moment Q (Stone, IAEA, INDC(NDS)-0833, 2021, and for Bi arXiv:2503.19488).", "By Löwdin's projections in the DFT code, Bi's p orbital along the axis of Vzz holds 1.13 electrons, and the two across it 1.23 each on average. These counts move charge from anions to cations, so they compare only between sites with like neighbours, and to about 0.03 electron. In our tests an imbalance of under 0.2 electron followed the gradient poorly.", "The gradient at Pt is what is left of large parts that cancel.", "At Ca and Pt, a coarser mesh of k-points may change the gradient by up to a quarter, or by 0.04 × 10²¹ V/m² where it is small.", "The remaining notes are on the crystal's structure and ground state.", "The crystal lies 58 meV per atom above another structure of this formula, one built by analogy with a form of CaPdBi, in space group Pnma."]}, "run_times": {"this_property": ["r²SCAN single point with electric field gradients (6 atoms, 3,179 k-points): 42 s on 4 vCPUs (Intel Xeon).", "r²SCAN single point with electric field gradients on a coarser k-mesh as a check (6 atoms, 1,764 k-points): 55 s on 4 vCPUs (Intel Xeon).", "r²SCAN single point (6 atoms, 847 k-points): 34 s on 4 vCPUs (Intel Xeon).", "Together these used 8.7 vCPU-minutes."]}}